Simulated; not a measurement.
{"formula": "Fe2Pd3Au", "space_group": "P4/mmm", "property": "surface energy and work function", "of": {"face": "(1 0 0)", "termination": "half a plane of Pd, with Fe2Au at 1.38 Å beneath it as cut"}, "method": {"name": "r²SCAN on a slab", "program": "dft", "known_error": "In our r²SCAN tests on four faces of Fe and Ni, work functions were 0.25 to 1.0 eV too low, and Fe's mean surface energy matched measurement; other magnets' are untested."}, "notes": ["The slab was started in the crystal's magnetic order, and no other was tried at the face.", "The surface stress is rough: in our test on one face of a metal, it went from 0.8 to 1.9 N/m with the mesh and the thickness.", "The moments are sizes, for each element's outermost atoms, however deep those lie. Each is within a sphere whose radius is about 0.4 of its atom's shortest bond, so a change in that bond at the face changes the value by that alone.", "The cut leaves half of one plane on each side, and a face that ends in a whole plane can have very different values.", "The slab is bare and stoichiometric. A learned potential (PET-OMat) chose its cut and starting positions, from which r²SCAN relaxed it, with its middle held. A reconstruction may have been missed, and no other thickness was tried.", "The values leave out spin–orbit coupling.", "The remaining notes are on the crystal's structure and ground state.", "r²SCAN puts the magnetic metals Cr, Fe and Co too low in energy beside many of their compounds, so one that has been made can seem unstable, most of all where that element is among its competing phases.", "r²SCAN can give a metal moments that are too large, or that the real one lacks, and can choose the wrong order."], "structure": {"cell": {"a": 2.763, "c": 11.444}, "sites": [["Fe", "2g", 0, 0, 0.1596], ["Pd", "1c", 0.5, 0.5, 0], ["Pd", "2h", 0.5, 0.5, 0.3135], ["Au", "1b", 0, 0, 0.5]], "relaxed_in": "r²SCAN", "starting_structure": "a calculated one from the Alexandria database", "slab": {"atoms": 48, "thickness_A": 11.1, "surface_cell": {"a": 2.76, "b": 22.89, "gamma": 90.0}}}, "values": {"surface_energy_J_per_m2": 1.67, "work_function_eV": 4.34, "tensile_surface_stress_averaged_over_directions_N_per_m": 1.2, "outer_atoms_move_out_from_slab_middle_A": {"Pd": -0.07}, "moment_within_spheres_of_topmost_atoms_μB": {"Pd": 0.3, "Fe": 3.35}, "their_moment_within_spheres_in_the_crystal_μB": {"Pd": 0.31, "Fe": 3.32}}, "ground_state": {"method": "r²SCAN", "program": "dft", "energy_above_hull_meV_per_atom": 18, "magnetic_order": "ferromagnetic"}, "notes_on_the_results": {"notes": ["The cut breaks 25.3 Fe–Pd (2.63 to 2.67 Å), 12.7 Pd–Au (2.89 Å), 9.5 Pd–Pd (2.76 Å), 6.3 Fe–Fe (2.76 Å) and 3.2 Au–Au (2.76 Å) bonds per nm², for the two new faces together.", "Another cut of this face gives 1.68 J/m², as the mean of its two sides.", "Another cut of this face gives 1.7 J/m²."]}, "run_times": {"this_property": ["The learned potential PET-OMat, first guess at the structure, which DFT may not use (6 atoms): 8 s on 4 vCPUs (AMD EPYC).", "The learned potential PET-OMat, screening and relaxations of candidate slabs, 3 runs (at most 96 atoms): from 31 s (1 face) to 3.3 min (14 faces) on 16 vCPUs (AMD EPYC), summing to 4.8 min.", "r²SCAN relaxation in a fixed cell, 5 runs (spin-polarised, cell with vacuum): from 9 s (6 atoms, 196 k-points, 4 steps) to 3.5 min (48 atoms, 28 k-points, 7 steps) on 16 vCPUs (AMD EPYC), summing to 8.2 min.", "r²SCAN single point (6 atoms, 400 k-points, spin-polarised, cell with vacuum): 70 s on 4 vCPUs (Intel Xeon).", "r²SCAN single point, 8 runs (spin-polarised): from 15 s (6 atoms, 2,400 k-points) to 3.8 min (48 atoms, 60 k-points, cell with vacuum) on 16 vCPUs, summing to 11 min.", "Together these used 6.6 vCPU-hours.", "These runs were for 5 cuts of its faces together."]}}